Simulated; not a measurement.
{"series": "Guests put into the same voids of amorphous Ti₄₂Si₈N₅₀, in which only the guest changes", "guest": "Re", "host": "amorphous Ti₄₂Si₈N₅₀", "what": "One extra Re atom, put in turn into each cell's roomiest void and the roomiest that lies 4.5 Å or more from that, and the lowest way that was found out of the place in which it comes to rest. That can be the site of a host atom, which it has pushed away. These are single hops, often uphill or with neighbours moving too, and not a path across the film.", "method": "Plane-wave PAW DFT in our DFT code, in neutral cells at the host's own lattice, with a Gaussian smearing of 0.1 eV and no vibrational terms. r²SCAN relaxed the atoms to about 0.025 eV/Å, and ran climbing-image elastic bands to 0.06, at the one k-point (¼, ¼, ¼) and without the program's default test that a top has only one unstable direction. Its energies are single points with a search for lower electronic states, on a shifted 2×2×2 mesh, with a smooth cutoff centred on 510 eV, and are extrapolated to no smearing. PBEsol and RPBE have the same structures, scaled to the host's volume in that functional, with no relaxation or search of their own, so a very low barrier can come out negative. They start from r²SCAN's state, or for a foreign guest from V to Ni afresh, with a moment on it.", "search": "The learned potential PET-MAD-S 1.6 let the guest fall, up to six times, to any lower state that it found within 2 Å or behind a barrier under 0.3 eV. It then pulled it in up to 16 directions until it rested in a well 2 Å or more away, and relaxed up to six of those paths. r²SCAN ran up to four of the lowest. From r²SCAN's start, another learned potential then made bands to up to 32 points around the guest, and r²SCAN ran up to three of the lowest. Where r²SCAN met a lower start, both searches proposed again from there, for up to six rounds in all. r²SCAN's lowest band from the last start that moves the guest 1.8 Å or more is given, with any that ends in a well preferred.", "definitions": "The solution energy is the cell's with the guest, less the host's and that of an atom of the guest's element. Where the host relaxed to a lower state once the guest was taken out, that state is the reference (host_settled_by_eV). The barrier is the path's top over its start, and the top over the element is the sum of those two. Any settling of the glass along the path counts in its top and end. An element's reference is its crystal, relaxed in each functional: hexagonal close-packed Re. A rate is (kT/h) exp(−barrier/kT), with that prefactor assumed, for a guest that is already at the start. It ignores the hop back, and so is no rate of diffusion. Neighbours lie within 0.45 Å of the sum of the two covalent radii. Charges and volumes are Bader's, and are null where the program warned of unstable basins at or beside the guest, and for Be, whose charges proved erratic. Moments are Hirshfeld's, and in a host that is otherwise no magnet a small one on the cell alone may be an artefact. atoms_near lists those within 3.6 Å of the guest, by their x, y and z from it in Å. band is at the one k-point, and gives each image's distance of the guest from its start in Å, and its energy in eV. Of the other bands, an unfinished one was usually stopped as too high, so its top is no saddle, and one to no well ends under 0.05 eV below its top. band's_warnings are the program's own codes. estimated_change_at_a_relaxed_volume_eV comes from the pressures and the bulk modulus, and isn't included in any value.", "lab_check": "This missed its check. It rests on three loose measurements of Cu's activation energy, with a mark of 25% on average. The last probably includes the energy of solution, and our mean top over the element is 58% under it. We found no value that we could use for amorphous Ta–N, Ta–Si–N, Ti–Si–N, W–N or a carbide. In 32 scored cases in metallic glasses the same barrier was on average 53% off, and too low in all. So these single hops' barriers and rates shouldn't be taken for those of long-range diffusion. No solution energy was checked.", "known_errors": "Sites differ, so in nitrides and carbides a case's mean solution energy has a standard error of about 0.24 eV (34% of its typical size), and its mean barrier one of 0.23 eV (18%). In other hosts those are 0.16 eV (26%) and 0.18 eV (16%). A missed path leaves a barrier too high, and a missed site leaves a solution energy too high and usually its barrier too low. A settling of the glass that no run exposed counts as binding, and leaves a solution energy too low. The later rounds of the search lowered the first round's top by over 0.1 eV in 161 of 791 voids. In 5% of hops the motion across the top is chiefly the host's, so the barrier of the guest's own step may differ. In 15 cases, a search twice as hard from another seed moved 90 solution energies by a mean of 0.24 eV (31% of their mean size): 22 down and 14 up by over 0.1 eV, and at worst by 2.0. It moved 88 barriers by a mean of 0.29 eV (22% of their mean size): 22 down and 24 up by over 0.1 eV, and at worst by 2.5. It moved those 15 cases' mean barriers by a mean of 0.16 eV (12% of their mean size). Going from the one k-point to the mesh moved 1309 barriers of voids and vacancies by a mean of 0.05 eV (5% of their mean size), and a 3×3×3 mesh then moved 16 voids' barriers by a mean of 0.02 eV (1% of their mean size). VASP's r²SCAN, on the same structures, differed from 23 barriers by a mean of 0.005 eV (0.5% of their mean size). The test of a top's order left 13 voids' barriers unchanged, 12 of them in metallic glasses. Three more, in trial cells of nitrides, gave no comparison, as the repeat found a lower start. No larger cell was tried.", "the_host": {"cells": "3 periodic cells with no surface, chosen from four or five for a low energy and no strong Bragg peak, though so small a cell can be partly ordered or demixed. Learned potentials quenched them from the melt (NEP89, under 1 GPa, at about 100 and 400 K/ps; PET-MAD-S 1.6 at about 200 K/ps), with springs to keep hot anions from pairing. The learned PET-MAD-S 1.6 annealed each briefly and kept whichever of 560 or more local disturbances, swaps of unlike atoms among them, lowered it, and r²SCAN relaxed it to about zero stress. Such a glass can still settle further, and a deposited film can be more porous, less pure or crystalline.", "atoms_in_a_cell": {"N": 60, "Si": 10, "Ti": 50}, "in_r²SCAN_without_spin": {"density_g_cm3": 4.37, "one_cell's_rough_bulk_modulus_GPa": 180, "states_at_the_Fermi_level_per_eV_and_atom": 0.34, "mean_Bader_charges_e": {"N": -1.82, "Si": 1.97, "Ti": 1.79}}}, "over_the_voids": {"solution_energy_eV": {"count": 6, "mean": {"r²SCAN": 0.99, "PBEsol": 0.62, "RPBE": 1.17}, "r²SCAN's_range": [-0.26, 2.41], "r²SCAN's_standard_error": 0.41, "methods'_agreement_beyond_0.05_eV": {"on_each_member's_sign": {"agree": 4, "disagree": 2}, "on_each_pair's_order": {"agree": 14, "disagree": 1}}}, "barrier_eV": {"count": 6, "mean": {"r²SCAN": 1.74, "PBEsol": 1.68, "RPBE": 1.63}, "r²SCAN's_range": [1.26, 2.45], "r²SCAN's_standard_error": 0.2, "methods'_agreement_beyond_0.05_eV": {"on_each_member's_sign": {"agree": 6, "disagree": 0}, "on_each_pair's_order": {"agree": 10, "disagree": 2, "too_close_to_tell": 3}}}, "top_over_the_element_eV": {"count": 6, "mean": {"r²SCAN": 2.73, "PBEsol": 2.3, "RPBE": 2.8}, "r²SCAN's_range": [1.26, 3.96], "r²SCAN's_standard_error": 0.39, "methods'_agreement_beyond_0.05_eV": {"on_each_member's_sign": {"agree": 6, "disagree": 0}, "on_each_pair's_order": {"agree": 13, "disagree": 1, "too_close_to_tell": 1}}}}, "voids": [{"cell": 1, "solution_energy_eV": {"r²SCAN": 2.41, "PBEsol": 2.08, "RPBE": 2.45}, "barrier_eV": {"r²SCAN": 1.55, "PBEsol": 1.37, "RPBE": 1.38}, "top_over_the_element_eV": {"r²SCAN": 3.96, "PBEsol": 3.45, "RPBE": 3.83}, "end_over_start_eV": {"r²SCAN": 0.92, "PBEsol": 0.82, "RPBE": 0.93}, "log10_of_the_hop's_rate_per_s": {"100 °C": {"r²SCAN": -8.0, "PBEsol": -5.6, "RPBE": -5.7, "spread": 2.4}, "400 °C": {"r²SCAN": 1.6, "PBEsol": 2.9, "RPBE": 2.8, "spread": 1.3}}, "in_r²SCAN": {"start's_distance_from_the_void_Å": 1.8, "at_the_start": {"neighbours": {"N": {"count": 4, "shortest_Å": 1.99, "mean_Å": 2.15}, "Si": {"count": 1, "shortest_Å": 2.64, "mean_Å": 2.64}, "Ti": {"count": 6, "shortest_Å": 2.54, "mean_Å": 2.83}}, "charge_e": 0.47, "volume_Å³": 19.5, "moment_μB": 0.0, "cell's_moment_μB": 0.0, "atoms_near": "N -0.44 1.79 0.76; N -1.66 -0.62 -1.07; N 1.02 -1.82 -0.70; N 2.20 0.74 -0.06; Ti -2.10 1.39 -0.37; Ti -0.14 -0.78 -2.51; Si 2.29 -0.63 -1.14; Ti -0.32 -2.60 0.62; Ti -2.55 -1.16 0.73; N -1.12 -1.62 2.20; Ti -1.46 0.90 2.55; Ti 1.29 2.82 0.43; N 2.04 -0.51 -2.82; N -3.26 0.72 1.10"}, "host_atoms_displaced_over_1_Å_at_the_start": {}, "rise_in_the_cell's_pressure_on_insertion_GPa": 1.49, "estimated_change_at_a_relaxed_volume_eV": {"solution_energy": -0.05, "barrier": 0.02}, "at_the_top": {"neighbours": {"N": {"count": 4, "shortest_Å": 1.99, "mean_Å": 2.17}, "Si": {"count": 1, "shortest_Å": 2.59, "mean_Å": 2.59}, "Ti": {"count": 5, "shortest_Å": 2.46, "mean_Å": 2.81}}, "charge_e": 0.86, "volume_Å³": 15.9, "moment_μB": 0.0, "atoms_near": "N -1.90 -0.59 0.09; N 0.52 -0.58 -1.87; N 0.59 -0.52 1.99; Ti -0.57 -2.05 1.24; N 2.07 1.14 0.89; Si 0.80 1.18 2.16; Ti -1.15 -1.80 -1.55; N -0.53 2.09 1.67; Ti -2.26 1.60 0.60; Ti 2.54 -0.89 1.37; N -1.20 2.52 -1.33; Ti 1.59 -2.28 -1.36; N 2.95 -1.33 -0.44; Si 1.67 0.31 -2.82; N 0.07 -3.26 -0.39; N 1.82 1.86 -2.09; Si 2.70 1.90 -0.56"}, "moving_most_across_the_top": "N, 2.1 Å from the guest", "at_the_end": {"neighbours": {"N": {"count": 4, "shortest_Å": 2.09, "mean_Å": 2.17}, "Si": {"count": 2, "shortest_Å": 2.87, "mean_Å": 2.95}, "Ti": {"count": 5, "shortest_Å": 2.45, "mean_Å": 2.72}}, "charge_e": 0.66, "volume_Å³": 16.1, "moment_μB": 0.0}, "jump_Å": 2.39, "neighbours_left_behind": 7, "other_atoms_that_moved_over_1_Å": [], "band": [[0.0, 0.0], [0.6, 0.34], [0.8, 0.84], [1.8, 1.11], [2.2, 1.57], [2.2, 1.44], [2.4, 0.98]], "other_bands'_tops_eV": ["1.57", "1.75", "2.10 (unfinished)", "2.51 (unfinished)", "2.53 (unfinished)"], "moved_with_spin": false, "rise_in_the_cell's_pressure_from_start_to_top_GPa": -0.28}}, {"cell": 1, "solution_energy_eV": {"r²SCAN": 1.62, "PBEsol": 1.5, "RPBE": 1.85}, "barrier_eV": {"r²SCAN": 1.62, "PBEsol": 2.02, "RPBE": 1.65}, "top_over_the_element_eV": {"r²SCAN": 3.25, "PBEsol": 3.51, "RPBE": 3.5}, "end_over_start_eV": {"r²SCAN": 1.01, "PBEsol": 1.08, "RPBE": 1.06}, "log10_of_the_hop's_rate_per_s": {"100 °C": {"r²SCAN": -9.0, "PBEsol": -14.4, "RPBE": -9.4, "spread": 5.4}, "400 °C": {"r²SCAN": 1.0, "PBEsol": -2.0, "RPBE": 0.8, "spread": 3.0}}, "in_r²SCAN": {"start's_distance_from_the_void_Å": 0.5, "at_the_start": {"neighbours": {"N": {"count": 5, "shortest_Å": 2.09, "mean_Å": 2.2}, "Ti": {"count": 10, "shortest_Å": 2.6, "mean_Å": 3.08}}, "charge_e": 0.73, "volume_Å³": 16.1, "moment_μB": 0.0, "atoms_near": "N -1.60 -0.02 -1.34; N 0.43 -2.04 -0.37; N 1.22 0.68 1.68; N 1.37 1.05 -1.53; N -0.31 2.26 0.37; Ti -0.94 1.13 2.15; Ti -2.62 -0.60 0.48; Ti -1.10 -1.87 -1.71; Ti -1.95 1.94 -0.71; Ti -0.17 0.67 -2.79; Si 2.80 0.17 -1.27; Ti -0.58 -3.04 1.05; N -2.90 1.28 1.01; Ti 2.39 -2.27 0.39; Ti 1.31 2.83 1.37; N 2.71 -1.51 -1.54; Ti 0.76 3.16 -1.26; N 1.15 -2.43 2.23; Si 2.96 0.82 1.74; Ti 1.28 -0.81 3.20; N -2.31 -2.73 -0.10"}, "host_atoms_displaced_over_1_Å_at_the_start": {}, "rise_in_the_cell's_pressure_on_insertion_GPa": 0.31, "estimated_change_at_a_relaxed_volume_eV": {"solution_energy": 0.0, "barrier": -0.04}, "at_the_top": {"neighbours": {"N": {"count": 2, "shortest_Å": 1.96, "mean_Å": 2.01}, "Si": {"count": 1, "shortest_Å": 2.33, "mean_Å": 2.33}, "Ti": {"count": 5, "shortest_Å": 2.45, "mean_Å": 2.76}}, "charge_e": -0.29, "volume_Å³": 22.5, "moment_μB": 0.0, "cell's_moment_μB": 0.2, "atoms_near": "N -1.46 0.84 -1.01; N 0.15 0.14 2.05; Si 2.30 -0.28 0.12; Ti 0.81 1.81 1.43; Ti -2.50 -0.21 0.51; Ti 0.44 -1.96 1.62; Ti -0.11 1.55 -2.38; N 0.59 -0.22 -2.84; N 2.78 1.36 0.66; N -0.92 2.71 1.39; N 2.60 -1.42 1.34; Ti -2.03 2.70 -0.41; N 3.20 -0.64 -1.31; Si 2.11 -1.00 -2.70; N 2.02 2.29 -1.85; N -2.73 0.32 2.33"}, "moving_most_across_the_top": "the guest", "at_the_end": {"neighbours": {"N": {"count": 3, "shortest_Å": 2.04, "mean_Å": 2.1}, "Si": {"count": 1, "shortest_Å": 2.41, "mean_Å": 2.41}, "Ti": {"count": 7, "shortest_Å": 2.37, "mean_Å": 2.85}}, "charge_e": -0.02, "volume_Å³": 19.9, "moment_μB": 0.0}, "jump_Å": 3.02, "neighbours_left_behind": 9, "other_atoms_that_moved_over_1_Å": ["N 2.9", "Ti 2.2", "Ti 1.9"], "band": [[0.0, 0.0], [0.7, 1.37], [1.3, 1.17], [1.3, 0.13], [1.5, 0.37], [2.2, 1.65], [3.0, 1.02]], "other_bands'_tops_eV": ["1.96 (unfinished)", "2.87 (unfinished)", "3.17 (unfinished)", "3.37 (unfinished)"], "moved_with_spin": false, "rise_in_the_cell's_pressure_from_start_to_top_GPa": 1.06}}, {"cell": 2, "solution_energy_eV": {"r²SCAN": 0.0, "PBEsol": -0.49, "RPBE": 0.17}, "barrier_eV": {"r²SCAN": 1.26, "PBEsol": 1.33, "RPBE": 1.19}, "top_over_the_element_eV": {"r²SCAN": 1.26, "PBEsol": 0.84, "RPBE": 1.36}, "end_over_start_eV": {"r²SCAN": 1.04, "PBEsol": 1.11, "RPBE": 1.0}, "log10_of_the_hop's_rate_per_s": {"100 °C": {"r²SCAN": -4.1, "PBEsol": -5.1, "RPBE": -3.2, "spread": 1.9}, "400 °C": {"r²SCAN": 3.7, "PBEsol": 3.2, "RPBE": 4.2, "spread": 1.0}}, "in_r²SCAN": {"start's_distance_from_the_void_Å": 1.8, "at_the_start": {"neighbours": {"N": {"count": 3, "shortest_Å": 2.06, "mean_Å": 2.11}, "Si": {"count": 2, "shortest_Å": 2.37, "mean_Å": 2.56}, "Ti": {"count": 7, "shortest_Å": 2.7, "mean_Å": 3.07}}, "charge_e": 0.33, "volume_Å³": 18.7, "moment_μB": 0.0, "atoms_near": "N 0.31 -1.92 -0.69; N 1.77 0.07 1.09; N -0.81 1.62 1.23; Si 0.48 1.19 -1.99; Ti 2.27 -1.45 -0.18; Ti 0.64 1.09 2.45; Si -2.69 -0.19 0.56; Ti 2.07 2.07 0.15; N -0.40 -0.70 2.84; Ti -0.67 2.97 -0.20; Ti -1.71 -2.41 -1.00; Ti 0.36 -3.26 0.86; N -1.94 -1.21 -2.66; Si -2.38 1.64 2.02; Ti 1.58 -1.57 2.74; N -0.90 1.72 -2.96"}, "host_atoms_displaced_over_1_Å_at_the_start": {"N": 1, "Ti": 1}, "rise_in_the_cell's_pressure_on_insertion_GPa": 0.03, "estimated_change_at_a_relaxed_volume_eV": {"solution_energy": 0.0, "barrier": 0.0}, "at_the_top": {"neighbours": {"N": {"count": 3, "shortest_Å": 2.05, "mean_Å": 2.32}, "Si": {"count": 3, "shortest_Å": 2.41, "mean_Å": 2.5}, "Ti": {"count": 3, "shortest_Å": 2.46, "mean_Å": 2.9}}, "charge_e": null, "moment_μB": 0.0, "atoms_near": "N -0.62 -1.07 -1.63; N 1.51 -1.83 0.33; Si -1.77 -0.08 1.64; Ti -0.53 -2.40 0.05; Si -2.22 1.12 -0.28; N 0.32 1.59 1.93; Si 1.76 1.42 -1.27; Ti -1.05 0.64 -2.73; N 0.40 2.07 -2.22; Ti 0.45 3.13 0.72; N -1.76 2.85 -0.07; Ti -2.63 -1.58 -1.82"}, "moving_most_across_the_top": "the guest", "at_the_end": {"neighbours": {"N": {"count": 3, "shortest_Å": 2.02, "mean_Å": 2.32}, "Si": {"count": 3, "shortest_Å": 2.42, "mean_Å": 2.51}, "Ti": {"count": 5, "shortest_Å": 2.6, "mean_Å": 3.11}}, "charge_e": null, "moment_μB": 0.0}, "jump_Å": 1.83, "neighbours_left_behind": 7, "other_atoms_that_moved_over_1_Å": [], "band": [[0.0, 0.0], [0.1, 0.13], [0.1, 0.4], [0.3, 0.57], [0.5, 0.76], [0.6, 0.93], [0.9, 1.15], [1.2, 1.21], [1.5, 1.29], [1.7, 1.19], [1.8, 1.07]], "other_bands'_tops_eV": ["1.29", "1.29", "2.27 (unfinished)", "2.66 (unfinished)"], "moved_with_spin": false, "rise_in_the_cell's_pressure_from_start_to_top_GPa": 0.35}}, {"cell": 2, "took_the_site_of_a_host_atom": "Ti", "doubts": ["Some of these results are doubtful; see the notes after them."], "solution_energy_eV": {"r²SCAN": 1.05, "PBEsol": 0.43, "RPBE": 1.13}, "barrier_eV": {"r²SCAN": 2.22, "PBEsol": 2.06, "RPBE": 2.18}, "top_over_the_element_eV": {"r²SCAN": 3.27, "PBEsol": 2.48, "RPBE": 3.3}, "end_over_start_eV": {"r²SCAN": 1.99, "PBEsol": 1.71, "RPBE": 1.94}, "log10_of_the_hop's_rate_per_s": {"100 °C": {"r²SCAN": -17.2, "PBEsol": -14.9, "RPBE": -16.5, "spread": 2.3}, "400 °C": {"r²SCAN": -3.5, "PBEsol": -2.2, "RPBE": -3.2, "spread": 1.3}}, "host_settled_by_eV": {"r²SCAN": 0.44}, "in_r²SCAN": {"start's_distance_from_the_void_Å": 2.9, "at_the_start": {"neighbours": {"N": {"count": 4, "shortest_Å": 1.93, "mean_Å": 2.06}, "Ti": {"count": 10, "shortest_Å": 2.65, "mean_Å": 3.12}}, "charge_e": 0.83, "volume_Å³": 19.0, "moment_μB": 0.0, "atoms_near": "N -0.73 -1.78 0.09; N 1.74 0.33 0.93; N -0.70 1.50 -1.19; N -1.25 0.80 1.73; Ti -1.70 -1.08 1.72; Ti 0.65 1.34 2.28; Ti -1.76 2.08 0.37; Ti -0.96 -2.08 -1.87; Ti 0.98 -2.85 0.29; Ti -2.46 0.46 -1.73; N -1.07 -0.49 -3.02; N 0.05 -2.15 2.63; Ti 3.37 -0.69 0.30; Ti 2.69 2.18 0.48; Ti -0.35 1.41 -3.21; Ti 1.94 -1.26 2.69"}, "host_atoms_displaced_over_1_Å_at_the_start": {"N": 4, "Ti": 3}, "rise_in_the_cell's_pressure_on_insertion_GPa": 0.69, "estimated_change_at_a_relaxed_volume_eV": {"solution_energy": -0.01, "barrier": 0.01}, "at_the_top": {"neighbours": {"N": {"count": 5, "shortest_Å": 2.0, "mean_Å": 2.2}, "Si": {"count": 1, "shortest_Å": 2.87, "mean_Å": 2.87}, "Ti": {"count": 7, "shortest_Å": 2.56, "mean_Å": 2.89}}, "charge_e": 0.73, "volume_Å³": 16.0, "moment_μB": 0.0, "atoms_near": "N 0.74 -1.05 1.53; N -1.18 0.05 -1.74; N -0.84 1.93 0.24; N 1.93 1.04 -0.47; N -1.87 -0.27 1.69; Ti -2.46 0.66 -0.20; Ti -1.36 -2.07 -1.06; Ti 1.60 -1.80 -1.32; Ti 1.07 2.40 0.80; Ti 2.45 -0.10 1.28; Si -0.68 -1.18 2.52; Ti 0.50 -3.01 1.05; N 1.71 1.46 2.32; N -3.10 -1.22 -0.68; Ti -0.53 -0.95 -3.29; N 0.41 -3.36 -0.94"}, "moving_most_across_the_top": "N, 2.2 Å from the guest", "at_the_end": {"neighbours": {"N": {"count": 5, "shortest_Å": 2.01, "mean_Å": 2.12}, "Si": {"count": 1, "shortest_Å": 2.75, "mean_Å": 2.75}, "Ti": {"count": 6, "shortest_Å": 2.51, "mean_Å": 2.77}}, "charge_e": 0.88, "volume_Å³": 14.5, "moment_μB": 0.0, "cell's_moment_μB": 0.5}, "jump_Å": 2.14, "neighbours_left_behind": 7, "other_atoms_that_moved_over_1_Å": ["Ti 1.5", "N 1.1", "N 1.1"], "band": [[0.0, 0.0], [0.1, 0.18], [0.2, 0.43], [0.2, 0.89], [0.2, 0.94], [0.6, 1.03], [1.0, 0.64], [1.2, 0.8], [1.4, 1.43], [1.9, 2.21], [2.1, 1.99]], "other_bands'_tops_eV": ["3.26", "5.32", "3.85 (unfinished)"], "moved_with_spin": false, "rise_in_the_cell's_pressure_from_start_to_top_GPa": -0.56}, "notes_on_the_results": {"doubts": ["The host settled by 0.4 eV around this guest, so its cell is no longer quite the one that other guests met."]}}, {"cell": 3, "solution_energy_eV": {"r²SCAN": 1.12, "PBEsol": 0.63, "RPBE": 1.29}, "barrier_eV": {"r²SCAN": 1.36, "PBEsol": 1.42, "RPBE": 1.35}, "top_over_the_element_eV": {"r²SCAN": 2.47, "PBEsol": 2.05, "RPBE": 2.64}, "end_over_start_eV": {"r²SCAN": 0.58, "PBEsol": 0.72, "RPBE": 0.56}, "log10_of_the_hop's_rate_per_s": {"100 °C": {"r²SCAN": -5.4, "PBEsol": -6.3, "RPBE": -5.3, "spread": 1.0}, "400 °C": {"r²SCAN": 3.0, "PBEsol": 2.5, "RPBE": 3.1, "spread": 0.6}}, "in_r²SCAN": {"start's_distance_from_the_void_Å": 1.0, "at_the_start": {"neighbours": {"N": {"count": 4, "shortest_Å": 1.99, "mean_Å": 2.12}, "Ti": {"count": 8, "shortest_Å": 2.6, "mean_Å": 2.83}}, "charge_e": 0.36, "volume_Å³": 17.3, "moment_μB": 0.0, "atoms_near": "N -0.37 1.29 -1.46; N 1.82 -0.83 -0.23; N -2.13 0.29 0.13; N 0.64 0.72 2.12; Ti 1.63 0.77 -1.87; Ti -2.08 -1.68 -0.15; Ti -1.58 0.91 2.01; Ti 0.40 2.70 0.13; Ti 2.54 0.72 0.96; Ti 0.76 -2.19 -1.66; Ti -1.08 -0.30 -2.77; Si 0.32 -0.60 3.15; Ti -2.31 2.14 -0.70; N -1.39 -2.18 -1.97; N 2.40 2.16 -0.45; N -1.39 2.86 1.02; N 0.46 -2.16 2.52; N 0.98 -0.68 -3.26"}, "host_atoms_displaced_over_1_Å_at_the_start": {}, "rise_in_the_cell's_pressure_on_insertion_GPa": 0.17, "estimated_change_at_a_relaxed_volume_eV": {"solution_energy": 0.0, "barrier": 0.0}, "at_the_top": {"neighbours": {"N": {"count": 3, "shortest_Å": 2.01, "mean_Å": 2.12}, "Si": {"count": 1, "shortest_Å": 2.66, "mean_Å": 2.66}, "Ti": {"count": 7, "shortest_Å": 2.61, "mean_Å": 2.86}}, "charge_e": 0.04, "volume_Å³": 19.2, "moment_μB": 0.0, "atoms_near": "N 1.76 -0.31 -0.93; N 0.12 -1.24 1.72; N 0.32 1.50 1.60; Ti 2.22 1.31 0.41; Ti -2.35 -0.94 -0.77; Si -0.08 0.20 2.65; N -2.54 0.99 -0.53; Ti -1.98 1.51 1.29; Ti 0.40 -1.61 -2.29; Ti -0.09 -2.88 0.70; Ti 1.18 1.32 -2.42; N -0.77 1.94 -2.16; Ti 0.06 3.12 -0.49; N -1.75 0.03 2.96; N -2.75 -1.86 0.90; N -1.72 -1.49 -2.61; N 0.25 -3.32 -1.18; N 2.05 2.73 -1.05"}, "moving_most_across_the_top": "the guest", "at_the_end": {"neighbours": {"N": {"count": 4, "shortest_Å": 1.93, "mean_Å": 2.21}, "Si": {"count": 1, "shortest_Å": 2.93, "mean_Å": 2.93}, "Ti": {"count": 8, "shortest_Å": 2.48, "mean_Å": 2.84}}, "charge_e": 0.16, "volume_Å³": 18.1, "moment_μB": 0.0}, "jump_Å": 2.82, "neighbours_left_behind": 9, "other_atoms_that_moved_over_1_Å": [], "band": [[0.0, 0.0], [0.2, 0.2], [0.6, 0.96], [1.0, 1.3], [1.4, 0.94], [1.5, 1.07], [1.9, 1.22], [2.3, 0.93], [2.5, 0.85], [2.6, 0.7], [2.8, 0.57]], "other_bands'_tops_eV": ["1.30", "1.30", "3.29 (unfinished)"], "moved_with_spin": false, "rise_in_the_cell's_pressure_from_start_to_top_GPa": -0.23}}, {"cell": 3, "solution_energy_eV": {"r²SCAN": -0.26, "PBEsol": -0.42, "RPBE": 0.15}, "barrier_eV": {"r²SCAN": 2.45, "PBEsol": 1.87, "RPBE": 2.03}, "top_over_the_element_eV": {"r²SCAN": 2.19, "PBEsol": 1.46, "RPBE": 2.18}, "end_over_start_eV": {"r²SCAN": 2.36, "PBEsol": 1.83, "RPBE": 1.91}, "log10_of_the_hop's_rate_per_s": {"100 °C": {"r²SCAN": -20.3, "PBEsol": -12.4, "RPBE": -14.5, "spread": 7.9}, "400 °C": {"r²SCAN": -5.2, "PBEsol": -0.9, "RPBE": -2.0, "spread": 4.3}}, "in_r²SCAN": {"start's_distance_from_the_void_Å": 2.4, "at_the_start": {"neighbours": {"N": {"count": 4, "shortest_Å": 2.1, "mean_Å": 2.16}, "Si": {"count": 1, "shortest_Å": 2.46, "mean_Å": 2.46}, "Ti": {"count": 6, "shortest_Å": 2.68, "mean_Å": 2.78}}, "charge_e": 0.19, "volume_Å³": 18.6, "moment_μB": 0.0, "atoms_near": "N 0.61 -1.08 1.70; N -1.72 0.26 1.22; N -1.23 1.15 -1.36; N -1.32 -1.76 -0.47; Si 1.56 1.90 0.08; Ti 0.22 0.53 -2.62; Ti -1.25 -1.72 1.64; Ti -1.82 2.06 0.29; Ti 2.32 -0.20 1.60; Ti 2.09 -1.35 -1.34; Ti -2.20 -0.50 -1.78; N 2.00 -0.08 -2.83"}, "host_atoms_displaced_over_1_Å_at_the_start": {"N": 1, "Si": 1, "Ti": 1}, "rise_in_the_cell's_pressure_on_insertion_GPa": 0.56, "estimated_change_at_a_relaxed_volume_eV": {"solution_energy": -0.01, "barrier": -0.03}, "at_the_top": {"neighbours": {"N": {"count": 3, "shortest_Å": 1.99, "mean_Å": 2.07}, "Si": {"count": 1, "shortest_Å": 2.61, "mean_Å": 2.61}, "Ti": {"count": 7, "shortest_Å": 2.52, "mean_Å": 2.9}}, "charge_e": 0.01, "volume_Å³": 19.9, "moment_μB": 0.0, "cell's_moment_μB": 0.5, "atoms_near": "N -0.01 1.21 1.58; N -1.91 -0.40 -0.45; N 2.20 -0.09 -0.01; Ti 1.63 0.13 -1.92; Ti -1.96 0.33 1.55; Si -1.24 -2.27 0.36; Ti 1.74 -1.56 1.43; Ti 1.95 1.45 1.44; Ti -1.50 -0.81 -2.57; Ti -2.58 1.39 -1.07; N -0.99 -2.67 -1.38; Si 0.67 -2.57 -1.86; N 1.58 -2.87 -0.29; N -2.46 2.04 0.80; Ti 0.07 0.57 3.41; N 1.10 -1.39 -3.04; Ti -0.45 2.09 -2.87"}, "moving_most_across_the_top": "the guest", "at_the_end": {"neighbours": {"N": {"count": 3, "shortest_Å": 1.96, "mean_Å": 2.07}, "Si": {"count": 1, "shortest_Å": 2.52, "mean_Å": 2.52}, "Ti": {"count": 7, "shortest_Å": 2.51, "mean_Å": 2.95}}, "charge_e": 0.2, "volume_Å³": 19.0, "moment_μB": 0.0, "cell's_moment_μB": 0.7}, "jump_Å": 2.09, "neighbours_left_behind": 5, "other_atoms_that_moved_over_1_Å": [], "band": [[0.0, 0.0], [0.1, 0.2], [0.3, 0.4], [0.4, 1.27], [0.3, 0.6], [0.1, 0.38], [1.0, 2.1], [1.8, 2.4], [2.1, 2.33]], "other_bands'_tops_eV": ["2.81", "2.90", "3.02 (unfinished)", "3.07 (unfinished)", "3.37 (unfinished)"], "moved_with_spin": false, "rise_in_the_cell's_pressure_from_start_to_top_GPa": 0.7}}], "run_times": ["a search for paths on the learned potential PET-MAD-S 1.6 (121 atoms): 5,840 s on 16 vCPUs (Intel Xeon).", "r²SCAN relaxations and elastic bands in our DFT code, for a guest in a void, 15 runs (121 atoms): 31 to 137 s each on one H100.", "searches for saddles and their ends with a learned potential, and not DFT, 7 runs (121 atoms): 52 to 194 s each on one shared H100.", "searches for lower electronic states, and single points in r²SCAN, PBEsol and RPBE, in our DFT code, 8 runs (120 to 121 atoms): 40 to 176 s each on one H100.", "a search for paths on the learned potential PET-MAD-S 1.6, 2 runs (121 atoms): 2,300 to 3,419 s each on 4 vCPUs (AMD EPYC).", "r²SCAN relaxation of an element's crystal in our DFT code (2 atoms): 13 s on 8 vCPUs (AMD EPYC).", "PBEsol relaxation of an element's crystal in our DFT code (2 atoms): 9 s on 8 vCPUs (AMD EPYC).", "RPBE relaxation of an element's crystal in our DFT code (2 atoms): 10 s on 8 vCPUs (AMD EPYC).", "searches for lower electronic states, and single points in r²SCAN, PBEsol and RPBE, in our DFT code, 2 runs (120 atoms): 40 to 43 s each on one H200."]}